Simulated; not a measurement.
{"formula": "MgCdSe2", "space_group": "Pc", "property": "lattice thermal conductivity", "of": {"temperature_K": 300}, "method": {"name": "the phonons' Boltzmann equation with three-phonon, four-phonon and isotope scattering, and wave-like tunnelling between branches, on forces from r²SCAN+rVV10", "program": "The DFT code, phono3py 4.13 and FourPhonon 1.3, with our own scripts for the force constants", "known_error": "In our test of r²SCAN near 300 K on 44 crystals that are bonded in three dimensions, it lay typically 13% above single crystals' measured values and 50% above polycrystals', and one in ten was off by a factor of 2."}, "notes": ["Mg and Cd are ordered here on sites with like surroundings, over which a real sample may mix them at random. The conductivity is the ordered model's. Scattering by disorder is left out, so the disordered alloy's may be several times lower, above all where it mixes unlike masses.", "The conductivity is a mean over directions, for the perfect lattice as it is at 0 K, whether or not that survives to this temperature.", "The force constants were fitted to the forces in 178 randomly displaced supercells, with Born charges found by perturbation theory with r²SCAN.", "The strongest bonds set the cubic forces' share, which says little of a loosely held atom.", "The carriers' medians are weighted by the heat that each mode carries, and that of the free path needn't be the product of the other two. These medians follow whichever modes still carry the heat, so more scattering can raise them.", "Branches are counted from the lowest at each wavevector.", "The phonons' mesh has 1,377 wavevectors, and a listed mode's share of the heat is that of all its equivalent wavevectors together. The modes nearest Γ also stand for the longer waves that the mesh misses, so their shares, and those of the lowest frequencies, depend on the mesh.", "Tunnelling between branches is in the conductivity, and is left out of the shares of the heat and of the medians.", "An element's sites are numbered in the order in which the structure lists them.", "Wavevectors q are in the reciprocal axes of the conventional cell.", "The remaining notes are on the crystal's structure and ground state.", "The gap in r²SCAN+rVV10 is typically 20 to 30% too narrow, by our tests."], "caution": "The crystal's structure or ground state is in some doubt; see the notes after the results.", "values": {"conductivity_W_per_m_K": 3.0, "conductivity_by_axis_W_per_m_K": {"a": 3.9, "b": 2.2, "c": 2.9}, "principal_conductivities_W_per_m_K": [2.2, 2.9, 4.0], "isotopically_pure_conductivity_W_per_m_K": 3.1, "conductivity_in_100_nm_grains_W_per_m_K": 2.0, "conductivity_by_axis_within_one_100_nm_grain_W_per_m_K": {"a": 2.8, "b": 1.4, "c": 1.8}, "frequency_below_which_heat_is_carried_in_100_nm_grains_cm-1": {"50%": 43, "90%": 100}, "percent_of_heat_by_the_lowest_three_branches_in_100_nm_grains": 53, "lattice_thermal_diffusivity_mm2_per_s": 2.0, "isochoric_heat_capacity_MJ_per_m3_K": 1.51, "heat_carriers": {"median_free_path_nm": 41, "median_speed_km_per_s": 1.7, "median_lifetime_ps": 25, "percent_of_heat_capacity_that_carries_half_the_heat": 1.2}, "frequency_below_which_heat_is_carried_cm-1": {"50%": 30, "90%": 84}, "percent_of_heat_by_frequency_cm-1": {"0 to 20": 25, "20 to 40": 37, "40 to 60": 15, "60 to 80": 11, "80 to 100": 5, "100 to 120": 2, "over 120": 4}, "percent_of_heat_by_branch": {"1": 23, "2": 30, "3": 16, "4": 4, "5": 4, "6": 4, "7 to 24": 20}, "modes_that_carry_the_most_heat": [{"branch": 2, "at": "q = (1/17, 0, 0)", "equivalent_wavevectors": 2, "frequency_cm-1": 11, "speed_km_per_s": 2.4, "lifetime_ps": 240, "percent_of_heat": 2.6}, {"branch": 3, "at": "q = (0, 0, 1/9)", "equivalent_wavevectors": 2, "frequency_cm-1": 24, "speed_km_per_s": 4.3, "lifetime_ps": 64, "percent_of_heat": 2.2}, {"branch": 2, "at": "q = (0, 1/9, 0)", "equivalent_wavevectors": 2, "frequency_cm-1": 11, "speed_km_per_s": 2.2, "lifetime_ps": 240, "percent_of_heat": 2.1}, {"branch": 2, "at": "q = (0, 1/9, 1/9)", "equivalent_wavevectors": 4, "frequency_cm-1": 14, "speed_km_per_s": 2.0, "lifetime_ps": 140, "percent_of_heat": 1.8}, {"branch": 3, "at": "q = (1/17, 0, −1/9)", "equivalent_wavevectors": 2, "frequency_cm-1": 22, "speed_km_per_s": 3.5, "lifetime_ps": 68, "percent_of_heat": 1.6}, {"branch": 2, "at": "q = (1/17, 1/9, 0)", "equivalent_wavevectors": 4, "frequency_cm-1": 15, "speed_km_per_s": 2.1, "lifetime_ps": 110, "percent_of_heat": 1.5}, {"branch": 2, "at": "q = (1/17, 1/9, −1/9)", "equivalent_wavevectors": 4, "frequency_cm-1": 16, "speed_km_per_s": 2.0, "lifetime_ps": 120, "percent_of_heat": 1.5}, {"branch": 3, "at": "q = (0, 1/9, 1/9)", "equivalent_wavevectors": 4, "frequency_cm-1": 29, "speed_km_per_s": 3.6, "lifetime_ps": 33, "percent_of_heat": 1.4}], "heat_capacity_weighted_anharmonic_linewidth_percent_of_frequency": 2.0, "cubic_forces_at_classical_thermal_displacements_percent_of_harmonic": 24, "four_phonon_percent_of_heat_carrying_phonons_scattering": 14, "tunnelling_percent_of_conductivity": 3}, "structure": {"cell": {"a": 4.043, "b": 7.609, "c": 7.415, "beta": 114.36}, "sites": [["Mg", "2a", 0, 0.1234, 0], ["Cd", "2a", 0.3082, 0.4122, 0.5882], ["Se", "2a", 0.3244, 0.108, 0.7641], ["Se", "2a", 0.8997, 0.382, 0.2037]], "relaxed_in": "r²SCAN+rVV10", "starting_structure": "a calculated one from the Alexandria database"}, "ground_state": {"method": "r²SCAN+rVV10", "program": "dft", "energy_above_hull_meV_per_atom": 67, "magnetic_order": "none"}, "notes_on_the_results": {"notes": ["The direction of the lowest principal value lies along b.", "The conductivity would be 17% higher without four-phonon scattering, and 2% lower in the relaxation-time approximation.", "Our own correction for the longest sound waves, which phono3py's mesh samples poorly, gives 11% of the conductivity.", "The grains' walls are taken to scatter every phonon. The conductivity in grains includes 0.10 W/(m K) of tunnelling, which was calculated again with the walls' scattering added to the modes' widths. The values by axis within one grain include tunnelling.", "Tunnelling isn't calculated again for the mean values without four-phonon scattering and with one isotope of each element, but is held at 0.10 W/(m K).", "By the fitted force constants, the lowest optical mode at Γ is 37 cm⁻¹, with 50% of its kinetic energy on Se (37% on Se1 and 13% on Se2), 39% on Cd and 12% on Mg; and the lowest mode of the waves that double the cell, at q = (0, 1/2, 0), is 25 cm⁻¹, moving the atoms mostly along a, with 60% of its kinetic energy on Cd and 40% on Se (38% on Se2). Under 40 cm⁻¹ the fit can be off by tens of cm⁻¹, and can hide a weak instability. A mode can be low because its atoms are heavy, so these shares needn't show which atom is held most loosely.", "A separate calculation of its harmonic spectrum, by frozen waves, found no imaginary mode at its own wavevectors.", "The remaining notes are on the crystal's structure and ground state.", "Another structure of this formula, one built by analogy in space group P-4m2, lies 53 meV per atom below the crystal."]}, "run_times": {"this_property": ["Drawing of randomly displaced supercells: 3 s on 4 vCPUs (AMD EPYC).", "r²SCAN+rVV10 single point, 134 runs: from 4 s (32 atoms, 2×2×2 k-mesh) to 33 s (40 atoms, 9 k-points) on 16 vCPUs, summing to 32 min.", "r²SCAN+rVV10 single point, 48 runs: from 15 s (24 atoms, 2×2×2 k-mesh) to 64 s (40 atoms, 4 k-points) on 4 vCPUs, summing to 33 min.", "r²SCAN DFPT permittivity and Born charges with their ground state (8 atoms, 72 k-points, further k-points of its own for the field's response): 46 s on 16 vCPUs (Intel Xeon).", "phono3py and FourPhonon, phonon Boltzmann transport with three-phonon scattering and randomly sampled four-phonon processes, after a fit of force constants to given forces (8 atoms, 1,377 three-phonon q-points): 6.5 min on 16 vCPUs (AMD EPYC).", "Together these used 13 vCPU-hours."]}}